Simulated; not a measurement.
{"formula": "C7H6O2", "space_group": "P2_1/c", "property": "refractive index and optical absorption", "method": {"name": "r²SCAN+rVV10 by independent particles, moved to HSE06's gap, without excitons, local fields, phonons or spin–orbit coupling", "program": "dft", "known_error": "In our tests on three crystals of molecules or rare-gas atoms the refractive index was 6 to 9% too high, partly because their relaxed cells are denser than the measured ones."}, "notes": ["Local fields, which are strong in a molecule or a molecular ion, would lower the index most along its bonds, and can halve the birefringence, though they hardly changed a carbonate's.", "The onsets rest on HSE06's gap, which is too narrow in such crystals, and leave out excitons, which lower a real edge and so take back much of that error, or reverse it. In our two tests, that gap lay 0.3 and 0.4 eV above the measured edge of absorption.", "Coordinates of k are in the reciprocal axes of the conventional cell.", "The remaining notes are on the crystal's structure and ground state.", "In a crystal of molecules, the gap in r²SCAN+rVV10 was typically 35 to 45% narrower than by G₀W₀ in our tests."], "structure": {"cell": {"a": 6.246, "b": 13.681, "c": 6.619, "beta": 103.24}, "sites": [["C", "4e", 0.0017, 0.2234, 0.1074], ["C", "4e", 0.0504, 0.125, 0.1207], ["C", "4e", 0.118, 0.1044, 0.6341], ["C", "4e", 0.1705, 0.2069, 0.6457], ["C", "4e", 0.2711, 0.0956, 0.1734], ["C", "4e", 0.3927, 0.2377, 0.6974], ["C", "4e", 0.4417, 0.1626, 0.2116], ["H", "4e", 0.0583, 0.5852, 0.9049], ["H", "4e", 0.0799, 0.571, 0.4061], ["H", "4e", 0.1673, 0.7487, 0.4321], ["H", "4e", 0.3106, 0.0184, 0.1851], ["H", "4e", 0.3886, 0.6385, 0.2469], ["H", "4e", 0.481, 0.1071, 0.7128], ["O", "4e", 0.2583, 0.0387, 0.6645], ["O", "4e", 0.4442, 0.672, 0.767]], "relaxed_in": "r²SCAN+rVV10", "starting_structure": "a measured one from the Crystallography Open Database"}, "values": {"refractive_index_at_long_wavelengths": 1.82, "electronic_permittivity": 3.33, "refractive_index_at_589_nm": 1.9, "refractive_index_at_589_nm_by_polarisation": {"along c": 1.54, "perpendicular to the bc plane": 1.95, "along b": 2.14}, "birefringence_at_long_wavelengths": 0.521, "birefringence_at_589_nm": 0.601, "abbe_number": 15, "onset_of_direct_absorption_at_1_per_μm_eV": 3.92, "onset_above_band_gap_eV": 0.03, "onset_of_direct_absorption_at_10_per_μm_eV": 3.93, "direct_absorption_at_589_nm_per_μm": 0, "efficiency_of_an_ideal_solar_cell_0.5_μm_thick_by_direct_absorption_percent": 0.1}, "ground_state": {"method": "r²SCAN+rVV10", "program": "dft", "energy_above_hull_meV_per_atom": 215, "magnetic_order": "none"}, "notes_on_the_results": {"notes": ["Every transition is moved up by 0.81 eV, which makes the least direct gap 3.92 eV, as in HSE06. The band gap in HSE06 is 3.89 eV, and without phonons nothing is absorbed between the two.", "The transition across r²SCAN+rVV10's least direct gap, at a point near k = (0.24, 0.08, 0.37), is weak: its Kane energy 2|p|²/m is 0.24 eV, as a mean over polarisations. Several states lie at each end, and the Kane energy is summed over those at one end. The first transition at that point whose mean Kane energy is 1 eV or more lies 0.90 eV higher. But absorption is strong just above that gap, so the transition across the least direct gap doesn't describe the edge.", "Up to 11 eV, the mean ε₂, smoothed by 0.1 eV, has 7 peaks, of which the lowest in energy and the most prominent are 5.1 at 4.1 eV, 5.0 at 5.1 eV, 4.2 at 5.7 eV and 4.9 at 6.7 eV.", "The remaining notes are on the crystal's structure and ground state.", "Its volume ends 8% smaller than in the measured structure from which it began. The calculation leaves out thermal and zero-point expansion."]}, "run_times": {"this_property": ["HSE06 single point with band energies (60 atoms, 12 k-points, bands at 9 k-points): 48 s on 16 vCPUs (Intel Xeon).", "r²SCAN+rVV10 single point with independent-particle optics (60 atoms, 30 k-points, 230 bands, k·p interpolation between the k-points): 50 s on 16 vCPUs (Intel Xeon).", "r²SCAN+rVV10 single point with independent-particle optics (60 atoms, 30 k-points, 1 k-point for the optics, 82 empty bands): 30 s on 16 vCPUs (Intel Xeon).", "Together these used 34 vCPU-minutes."]}}